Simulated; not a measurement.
{"title": "Further dissociation, on bare Ru(0001): first SiH₄ dissociates at its bond to H; then the fragment gives H to the face; and in this step the fragment gives H to the face", "sort": "further dissociation", "process": "Steps of this sort occur in chemical vapour and atomic layer deposition. These molecules and this surface are one of many combinations that were calculated for comparison, and need not be a working process.", "equation": "SiH₂* → SiH* + H*", "notation": "A star marks what is bound to the surface.", "surface": "bare Ru(0001), carrying the product of SiH₄ → SiH₃* + H*, and then of SiH₃* → SiH₂* + H*. Its Si atom is bonded to three Ru of the face's own", "molecules": ["SiH₄, silane"], "series": [{"series": "on several surfaces: first SiH₄ dissociates at its bond to H; then the fragment gives H to the face; and in this step the fragment gives H to the face", "what_changes": "the surface", "here": "bare Ru(0001)"}, {"series": "on bare Ru(0001): SiH₄ loses one H after another, the first as it arrives from the gas", "what_changes": "the number of ligands already lost", "here": 2}], "method": {"slab": "The slab was cut from the bulk crystal, with 4 atomic layers. The lowest 2 are held at the bulk's places. The cell has r²SCAN+rVV10's own lattice constants. For this record DFT relaxed all but the 32 held atoms of the slab's 69 (Ru₆₄SiH₄), in a periodic cell of 10.79 by 10.79 Å at 120° (1.01 nm²) that is 22.5 Å high.", "dft": "Plane-wave PAW DFT in our DFT code, with a cutoff of 510 eV (around which the plane waves fade out), a 3×3 mesh of k-points shifted from Γ by 0.5 and 0.5 of a step, Gaussian smearing of 0.2 eV and a dipole correction. Structures were converged on r²SCAN+rVV10's own forces, to 0.03 eV/Å unless a doubt says otherwise, by our optimiser, in which a learned potential only chooses the next point. Each energy is then a single point with a search for lower electronic states, magnetic ones included. The values in rev-vdW-DF2 and RPBE are such single points on r²SCAN+rVV10's structures, and not those methods' own minima or saddles. RPBE has no dispersion term, so can put a state that dispersion binds, as it does a large adsorbed molecule, far too high.", "search": "Paths were searched with the potential PET-MAD (PET-MAD-S 1.6, learned from r²SCAN without spin), with D3(BJ) added. From 3 choices of reacting atoms it relaxed 221 poses with the bonds half made, tried to climb from 6 of them to saddles, and drove the bonds from 20 other starts, and found 24 paths, repeats included. A second learned potential made 121 further searches for saddles. 4 of the lowest paths were then tried in DFT. The record gives one that runs downhill from the gas if there is one, and otherwise the lowest, preferring those without side reactions. Each saddle has a negative curvature in DFT, and was followed down on both sides. A lower path, or another reaction altogether, may exist.", "zero_point_terms": "They are harmonic, from the vibrations of 8 atoms at and around the reacting bonds, with all the others held. Each is for r²SCAN+rVV10's own states, and needn't suit a method whose value is between others.", "warnings": "The optimiser's points go through the program's interface for dynamics, which can warn of a trajectory's energy whenever the search jumps to an unrelated structure. A real change of electronic state at a given structure shows against its single point, and is then listed as a doubt."}, "known_errors": ["This sort of step hasn't been checked against measurements. Where 17 of our saddles' energies from the gas were set against experiments, mostly for small molecules on silicon and metals, r²SCAN+rVV10 was off by 0.38 eV on average (70% of their mean size), and too low in 16. On the same structures the error was 0.30 eV (55%) in rev-vdW-DF2, 0.28 eV (51%) in RPBE.", "In 97 random steps of this kind, searched with one potential, a second search with twice the tries found a path more than 0.1 eV lower, or one with no barrier, in 16, where barriers averaged 0.9 eV. Three slower ones hadn't ended, and neither search can find a mechanism that wasn't among its routes.", "On our structures, mostly of non-metals, VASP's single points repeated 133 of r²SCAN+rVV10's barriers to 0.008 eV on average (1% of their mean size), and 159 reaction energies to 0.012 eV (1%). A finer k-mesh moved such values by under 0.01 eV on average (under 1%), and by 0.17 eV at most.", "Energies are electronic ones, extrapolated to no smearing, with no zero-point, thermal or entropy terms and no spin–orbit coupling. They hold for this slab and coverage, and the slab's size wasn't varied for this case."], "doubts": ["Some of these results are doubtful; see the notes after them."], "reacting_bonds": {"site_and_mechanism": "towards a RuH bonded to nine Ru and one Si", "bonds_to_break": ["Si65–H68"], "pairs_that_the_search_drew_together": ["H68–Ru56"]}, "outcome": "One saddle was found on the path.", "values": [{"quantity": "barrier"}, {"quantity": "reverse barrier"}, {"quantity": "reaction energy"}, {"quantity": "reaction energy to the lowest product found"}], "notes": ["The first search's path had its top at +0.55 eV from the surface before the step in r²SCAN+rVV10, and a saddle at which none of the step's bonds was clearly changing. So the search was repeated from another seed. That gave a path whose saddles and end reach +0.55 eV, and whose last energy, with any further reactions, is +0.18 eV. It was less sound or not clearly better, so this record gives the first. The first's last energy is +0.18 eV."], "states": {"about": "All of these are r²SCAN+rVV10's, unless a key names another method. An atom's number is its place in the cell, and a bonded neighbour is any atom within about 1.3 times the sum of the covalent radii, which at a saddle can be a mere contact. Energies count from the surface before the step, with any arriving gas far away. An imaginary wavenumber is from DFT's curvature along a direction that the optimiser's model gave, so its size is a lower limit. Stiff vibrations are the harmonic ones above 1300 cm⁻¹, of the atoms around the reacting bonds alone. A d band's centre is taken from 10 eV below the Fermi level to 5 eV above. The dipole is the whole cell's, and is positive where its positive end is on top.", "in_order": [{"state": "the surface before the step", "is": "a minimum", "energy_eV": 0.0, "lengths_Å": {"Si65–H68": 1.49, "H68–Ru56": 3.58}, "stiff_vibrations_per_cm": [2160], "bonded_neighbours_Å": {"Ru56": "H69 1.80, Si65 2.35, 9 Ru at 2.62 to 2.80", "Si65": "H68 1.49, Ru55 2.34, Ru51 2.34, Ru56 2.35", "H68": "Si65 1.49"}, "bader_charges_e": {"Ru56": -0.18, "Si65": 1.29, "H68": -0.66}, "work_function_eV": 4.98, "d_band_centres_from_the_fermi_level_eV": {"Ru56": -1.84}, "dipole_e_Å": 0.1}, {"state": "the path's start", "is": "a minimum", "energy_eV": 0.27, "lengths_Å": {"Si65–H68": 1.83, "H68–Ru56": 1.69}, "other_bonds_since_the_reactants": "Ru49–H69 and Ru52–H69 formed, and Ru56–H69 and Ru57–H69 parted"}, {"state": "the saddle", "is": "a saddle", "energy_eV": 0.55, "lengths_Å": {"Si65–H68": 1.82, "H68–Ru56": 1.69}, "imaginary_wavenumber_per_cm": 426, "stiff_vibrations_per_cm": [1632], "bonded_neighbours_Å": {"Ru56": "H68 1.69, Si65 2.39, 9 Ru at 2.61 to 2.84", "Si65": "H68 1.82, Ru55 2.33, Ru51 2.35, Ru56 2.39", "H68": "Ru56 1.69, Si65 1.82"}, "bader_charges_e": {"Ru56": -0.07, "Si65": 0.79, "H68": -0.33}, "work_function_eV": 5.04, "dipole_e_Å": 0.07, "other_bonds_since_the_reactants": "Ru52–H69 formed, and Ru56–H69 and Ru57–H69 parted"}, {"state": "the path's end", "is": "a minimum", "energy_eV": 0.18, "lengths_Å": {"Si65–H68": 2.94, "H68–Ru56": 1.85}, "bonded_neighbours_Å": {"Ru56": "H68 1.85, H69 1.85, Si65 2.36, 9 Ru at 2.67 to 2.84", "Si65": "Ru55 2.32, Ru51 2.32, Ru56 2.36", "H68": "Ru56 1.85, Ru57 1.87, Ru60 1.93"}, "bader_charges_e": {"Ru56": -0.1, "Si65": 0.68, "H68": -0.25}, "work_function_eV": 5.04, "dipole_e_Å": 0.07, "other_bonds_since_the_reactants": "Ru52–H69, Ru57–H68 and Ru60–H68 formed, and Ru57–H69 parted"}]}, "structures": {"about": "Positions in Å of the reacting groups and the atoms that hold them, with the vacuum along +z. The slab is periodic in its plane, so two bonded atoms may be printed a cell apart. The minima and saddles are r²SCAN+rVV10's.", "the path's start": "Ru51 -1.42 5.43 12.39; Ru55 1.41 5.43 12.39; Ru56 0.01 7.87 12.35; Ru57 1.35 10.14 12.29; Ru60 2.73 7.81 12.30; Si65 -0.01 6.23 14.07; H68 0.05 8.06 14.03", "the saddle": "Ru51 -1.42 5.42 12.39; Ru55 1.43 5.42 12.38; Ru56 0.02 7.87 12.40; Ru57 1.36 10.14 12.30; Ru60 2.72 7.81 12.30; Si65 0.02 6.17 14.08; H68 0.35 7.96 14.05", "the path's end": "Ru51 -1.44 5.40 12.37; Ru55 1.43 5.40 12.37; Ru56 0.00 7.85 12.45; Ru57 1.35 10.16 12.32; Ru60 2.74 7.80 12.32; Si65 0.00 6.12 14.05; H68 1.37 8.64 13.40"}, "notes_on_the_results": {"doubts": ["On the prepared surface one H had left the Si atom, which the equations don't show.", "At the saddle none of the step's own bonds is clearly forming or breaking: each is either well beyond a bond's length or little changed by the unstable mode, in which H69 moves most. So it's either a very loose saddle or that of another motion on the way, such as a group's turning. Values that rest on it are this path's, and a better path may lie lower."]}, "run_times": ["search for the lowest product with the learned potential PET-MAD and D3(BJ), 3 runs (69 atoms): 130 to 277 s each on 16 vCPUs (AMD EPYC, Intel Xeon).", "first guesses at the step's saddles with the learned potential PET-MAD and D3(BJ), 4 runs (69 atoms): 187 to 275 s each on 16 vCPUs (AMD EPYC).", "relaxations with a learned potential, and not DFT, 3 runs (69 atoms): 17 to 41 s each on one shared H100.", "checks of the proposed structures with the learned potential PET-MAD and D3(BJ), 5 runs (69 atoms): 20 to 78 s each on 8 vCPUs (AMD EPYC, Intel Xeon).", "r²SCAN+rVV10 relaxation in our DFT code, with the learned potential PET-MAD choosing the steps, 14 runs (64 to 69 atoms): 63 to 823 s each on 16 vCPUs (AMD EPYC, AMD EPYC 9755, Intel Xeon).", "r²SCAN+rVV10 single point in our DFT code, with a search for lower electronic states, 20 runs (64 to 69 atoms): 371 to 1,849 s each on 16 vCPUs (AMD EPYC, AMD EPYC 9755, Intel Xeon).", "r²SCAN+rVV10 relaxation of a molecule in our DFT code, with the learned potential PET-MAD choosing the steps (5 atoms): 16 s on 8 vCPUs (AMD EPYC).", "r²SCAN+rVV10 single point of a molecule in our DFT code, with a search for lower electronic states (5 atoms): 19 s on 8 vCPUs (AMD EPYC).", "search for the step's paths with the learned potential PET-MAD and D3(BJ), 2 runs (69 atoms): 1,229 to 1,367 s each on 16 vCPUs (AMD EPYC, Intel Xeon).", "searches for saddles and their ends with a learned potential, and not DFT, 6 runs (69 atoms): 2 to 374 s each on one shared H100.", "turning groups about their bonds, with no energies, 2 runs: 2 to 3 s each on 4 vCPUs (AMD EPYC).", "r²SCAN+rVV10 search for saddles and their ends in our DFT code, with the learned potential PET-MAD choosing the steps, 2 runs (69 atoms): 1,143 to 1,420 s each on 16 vCPUs (AMD EPYC).", "rev-vdW-DF2 single point in our DFT code, with a search for lower electronic states, 2 runs (69 atoms): 319 to 527 s each on 16 vCPUs (Intel Xeon).", "RPBE single point in our DFT code, with a search for lower electronic states, 2 runs (69 atoms): 215 to 226 s each on 16 vCPUs (AMD EPYC).", "rev-vdW-DF2 single points on 2 structures in our DFT code, with a search for lower electronic states, 2 runs (69 atoms): 398 to 461 s each on 16 vCPUs (AMD EPYC).", "RPBE single points on 2 structures in our DFT code, with a search for lower electronic states, 2 runs (69 atoms): 374 to 1,104 s each on 16 vCPUs (AMD EPYC, Intel Xeon).", "r²SCAN+rVV10 force constants by finite differences in our DFT code, 5 runs (69 atoms): 1,065 to 3,245 s each on 16 vCPUs (AMD EPYC, AMD EPYC 9755, Intel Xeon)."]}